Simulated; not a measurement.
{"formula": "Mg6PdAu3", "space_group": "P2_1/m", "property": "orbital make-up of the electronic states", "method": {"name": "r²SCAN, with Löwdin's projections of the states", "program": "our DFT code", "known_error": "In our tests on 61 crystals, our DFT code and VASP agreed within 0.05 eV on a centre and 1 point on a share nine times in ten, but another choice of orbitals often changes a share by 10 to 60% of itself, and typically moves a centre by 0.1 eV, or by 0.3 for an early metal's d and 0.7 for a metal's p."}, "notes": ["Our DFT code projects the states on free atoms' orbitals, made orthogonal by Löwdin's method, and our own script averages over energy, so counts and shares are approximate.", "A shell's centre is the mean energy of the middle 80% of its filled states, over all its element's atoms, and its marks are the means around their 10% and 90% points. Its count includes its share of the bonds, so a formally empty shell has one too.", "Energies are from the Fermi level, and states are counted down to −12 eV. A shell may have gaps between its marks, so its centre is a mean and needn't be a level. Weight in a distant band can pull a mark far out, and the centre too.", "Densities of states are of both spins, and are converged to about 5%, except beside narrow peaks and in dips. Those at the Fermi level are averaged over about 0.1 eV, so beside a steep edge they take in its tail.", "These states are calculated without spin–orbit coupling, which would split Au 5d."], "caution": "Some of these results are doubtful; see the notes after them.", "structure": {"cell": {"a": 7.939, "b": 4.683, "c": 10.085, "beta": 108.47}, "sites": [["Mg", "2e", 0.031, 0.25, 0.4136], ["Mg", "2e", 0.259, 0.25, 0.0001], ["Mg", "2e", 0.3539, 0.25, 0.3158], ["Mg", "2e", 0.4145, 0.25, 0.6183], ["Mg", "2e", 0.6551, 0.25, 0.1874], ["Mg", "2e", 0.8483, 0.25, 0.827], ["Pd", "2e", 0.5448, 0.25, 0.897], ["Au", "2e", 0.1298, 0.25, 0.7131], ["Au", "2e", 0.7255, 0.25, 0.5269], ["Au", "2e", 0.9702, 0.25, 0.1203]], "relaxed_in": "r²SCAN", "starting_structure": "a calculated one from the Alexandria database"}, "values": {"filled_shells": {"Pd 4d": {"electrons_per_atom": 9.7, "centre_eV": -3.14, "lower_mark_eV": -4.1, "upper_mark_eV": -2.3}, "Au 5d": {"electrons_per_atom": 9.8, "centre_eV": -5.13, "lower_mark_eV": -6.0, "upper_mark_eV": -4.1}}, "states_at_the_fermi_level_per_eV_per_atom": 0.28, "mean_states_per_eV_per_atom_in_ranges_from_the_fermi_level": {"−1.5 to 0 eV": 0.3, "−0.3 to 0 eV": 0.28, "0 to 0.3 eV": 0.3, "0 to 1.5 eV": 0.28}, "shares_at_the_fermi_level_percent": {"Pd 4d": 5, "Au 5d": 4, "the rest": 91}, "states_at_the_fermi_level_per_eV_per_atom_of_its_element": {"Pd 4d": 0.13, "Au 5d": 0.042}}, "ground_state": {"method": "r²SCAN", "program": "our DFT code", "energy_above_hull_meV_per_atom": 43, "magnetic_order": "none"}, "notes_on_the_results": {"notes": ["Within 1.5 eV of the Fermi level the density of states, per eV and atom and averaged over about 0.1 eV, is highest (0.32) at −0.50 eV. Within 1.5 eV of the Fermi level it is lowest (0.23) at +1.45 eV.", "The rest of the states lies in shells that aren't named, such as most elements' outer s, or in no orbital, as between the atoms. At the Fermi level it is so large that the named shells are a poor description. Most metals' empty p shells aren't projected on, so their neighbours' counts and shares take in part of that weight."]}, "run_times": {"this_property": ["Our DFT code, r²SCAN single point with density of states (20 atoms, 160 k-points, 882-point k-mesh for the density of states): 2.6 min on 16 vCPUs (Intel Xeon)."]}}